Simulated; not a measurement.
{"series": "On the (110) face of a rutile difluoride, a metal atom takes 2 CH₃ in exchange for the surface's halide", "what_changes": "the compound", "about": "These values are gathered from the members' own records, and the series may have further members that aren't given here. A pair of members is compared in the methods that have both. The methods disagree on it if two put it in opposite orders, each by more than any stated margin, and it's otherwise too close to tell if one is within that margin. Signs are counted likewise. A percentage is null where the mean size is within the margin. Agreement between methods doesn't show that they're right.", "quantities": [{"quantity": "the energy to take up the last ligand from its acid, in eV", "methods_and_checks": ["A model of a step in thermal atomic layer etching. Materials and reagents are varied systematically, so this pair needn't be a known or workable etch. Each value is the energy of its equation's right side less the left, so a large positive one is a very unfavourable step. What isn't in square brackets is a gas. Each gas is the one written molecule, though some would condense or form dimers, as those of Al and Ga do strongly. Plane-wave PAW DFT, with no zero-point terms. Learned potentials proposed the structures, r²SCAN+rVV10 converged them, and any other method is a single point on those. RPBE has no dispersion term, so can put a state that dispersion binds, as it does a large adsorbed molecule, far too high. This sort missed our check against the temperatures at which chlorosilanes and TiCl₄ begin to etch fluoride powders, which tests only an order. Over 17 cases, the energy of an atom's whole removal from one flat face in r²SCAN+rVV10 put 28 of 38 like pairs (74%) in the measured order, where the mark was 75% and chance gives 50%. Those cases rest on seven slabs, and no other ligand or sort of surface was tested. With two or more ligands on the atom, one search alone can miss a far lower form. "], "members": [{"member": "CoF₂", "note": "No reliable value was found."}, {"member": "MgF₂", "note": "[Mg with 1 CH₃] + CH₄ → [Mg with 2 CH₃] + HF. With 2 CH₃, a form with a ligand on a neighbouring atom may lie lower. By DFT, the surface with 1 CH₃ on its Mg atom and 1 F fewer is metastable by about 0.5 eV.", "r²SCAN+rVV10": 3.64, "HSE06-D3(BJ)": 3.52, "rev-vdW-DF2": 3.57, "RPBE": 3.76, "ωB97M-V": 3.54}, {"member": "NiF₂", "note": "[Ni with 1 CH₃] + CH₄ → [Ni with 2 CH₃] + HF. The Ni ion's spin changes, on which methods differ much. HSE06-D3(BJ) is less sure here. Its own record lists a doubt.", "r²SCAN+rVV10": 2.26, "HSE06-D3(BJ)": 2.95, "rev-vdW-DF2": 1.01, "RPBE": 1.52, "ωB97M-V": 3.22}, {"member": "ZnF₂", "note": "[Zn with 1 CH₃] + CH₄ → [Zn with 2 CH₃] + HF. With 2 CH₃, the Zn atom has moved 2.0 Å from its site, and is already partly removed. With 2 CH₃, a ligand is mainly bonded to a neighbouring Zn atom. By a learned potential, the surface with 2 CH₃ on its Zn atom and 2 F fewer is metastable by about 1.4 eV.", "r²SCAN+rVV10": 1.78, "HSE06-D3(BJ)": 1.65, "rev-vdW-DF2": 1.57, "RPBE": 1.66, "ωB97M-V": 1.77}], "agreement": {"margin": 0.03, "all methods but RPBE": {"on_each_member's_sign": {"agree": 3, "disagree": 0}, "on_each_pair's_order": {"agree": 2, "disagree": 1}}, "all methods": {"on_each_member's_sign": {"agree": 3, "disagree": 0}, "on_each_pair's_order": {"agree": 2, "disagree": 1}}, "HSE06-D3(BJ) against r²SCAN+rVV10": {"on_each_member's_sign": {"agree": 3, "disagree": 0}, "on_each_pair's_order": {"agree": 3, "disagree": 0}, "mean_difference": 0.147, "mean_absolute_difference_as_percent_of_the_mean_size": 12.2, "mean_absolute_difference_in_changes_between_members_as_percent_of_their_mean_size": 44.1}, "rev-vdW-DF2 against r²SCAN+rVV10": {"on_each_member's_sign": {"agree": 3, "disagree": 0}, "on_each_pair's_order": {"agree": 2, "disagree": 1}, "mean_difference": -0.51, "mean_absolute_difference_as_percent_of_the_mean_size": 19.9, "mean_absolute_difference_in_changes_between_members_as_percent_of_their_mean_size": 63.4}, "ωB97M-V against r²SCAN+rVV10": {"on_each_member's_sign": {"agree": 3, "disagree": 0}, "on_each_pair's_order": {"agree": 3, "disagree": 0}, "mean_difference": 0.283, "mean_absolute_difference_as_percent_of_the_mean_size": 13.9, "mean_absolute_difference_in_changes_between_members_as_percent_of_their_mean_size": 57.0}, "RPBE against r²SCAN+rVV10": {"on_each_member's_sign": {"agree": 3, "disagree": 0}, "on_each_pair's_order": {"agree": 2, "disagree": 1}, "mean_difference": -0.247, "mean_absolute_difference_as_percent_of_the_mean_size": 12.8, "mean_absolute_difference_in_changes_between_members_as_percent_of_their_mean_size": 46.2}}}, {"quantity": "the energy for the atom to leave with its ligands, in eV", "methods_and_checks": ["A model of a step in thermal atomic layer etching. Materials and reagents are varied systematically, so this pair needn't be a known or workable etch. Each value is the energy of its equation's right side less the left, so a large positive one is a very unfavourable step. What isn't in square brackets is a gas. Each gas is the one written molecule, though some would condense or form dimers, as those of Al and Ga do strongly. Plane-wave PAW DFT, with no zero-point terms. Learned potentials proposed the structures, r²SCAN+rVV10 converged them, and any other method is a single point on those. RPBE has no dispersion term, so can put a state that dispersion binds, as it does a large adsorbed molecule, far too high. This sort missed our check against the temperatures at which chlorosilanes and TiCl₄ begin to etch fluoride powders, which tests only an order. Over 17 cases, the energy of an atom's whole removal from one flat face in r²SCAN+rVV10 put 28 of 38 like pairs (74%) in the measured order, where the mark was 75% and chance gives 50%. Those cases rest on seven slabs, and no other ligand or sort of surface was tested. With two or more ligands on the atom, one search alone can miss a far lower form. "], "members": [{"member": "CoF₂", "note": "No reliable value was found."}, {"member": "MgF₂", "note": "[Mg with 2 CH₃] → [vacancy] + Mg(CH₃)₂. With 2 CH₃, a form with a ligand on a neighbouring atom may lie lower. In r²SCAN+rVV10 the vacancy can heal by 1.0 eV.", "r²SCAN+rVV10": 3.26, "HSE06-D3(BJ)": 3.04, "rev-vdW-DF2": 2.51, "RPBE": 1.08, "ωB97M-V": 3.04}, {"member": "NiF₂", "note": "[Ni with 2 CH₃] → [vacancy] + Ni(CH₃)₂. In r²SCAN+rVV10 another spin of Ni(CH₃)₂ lies within 0.3 eV, which the other methods didn't calculate and may prefer. In r²SCAN+rVV10 the vacancy can heal by 0.9 eV. HSE06-D3(BJ) is less sure here. Its own record lists a doubt.", "r²SCAN+rVV10": 3.42, "HSE06-D3(BJ)": 2.43, "rev-vdW-DF2": 2.92, "RPBE": 1.11, "ωB97M-V": 2.66}, {"member": "ZnF₂", "note": "[Zn with 2 CH₃] → [vacancy] + Zn(CH₃)₂. With 2 CH₃, the Zn atom has moved 2.0 Å from its site, and is already partly removed. With 2 CH₃, a ligand is mainly bonded to a neighbouring Zn atom. By a learned potential, the surface with 2 CH₃ on its Zn atom and 2 F fewer is metastable by about 1.4 eV. In r²SCAN+rVV10 the vacancy can heal by 0.7 eV.", "r²SCAN+rVV10": 1.85, "HSE06-D3(BJ)": 1.64, "rev-vdW-DF2": 1.47, "RPBE": 0.46, "ωB97M-V": 1.68}], "agreement": {"margin": 0.03, "all methods but RPBE": {"on_each_member's_sign": {"agree": 3, "disagree": 0}, "on_each_pair's_order": {"agree": 2, "disagree": 1}}, "all methods": {"on_each_member's_sign": {"agree": 3, "disagree": 0}, "on_each_pair's_order": {"agree": 2, "disagree": 1}}, "HSE06-D3(BJ) against r²SCAN+rVV10": {"on_each_member's_sign": {"agree": 3, "disagree": 0}, "on_each_pair's_order": {"agree": 2, "disagree": 1}, "mean_difference": -0.473, "mean_absolute_difference_as_percent_of_the_mean_size": 16.6, "mean_absolute_difference_in_changes_between_members_as_percent_of_their_mean_size": 49.7}, "rev-vdW-DF2 against r²SCAN+rVV10": {"on_each_member's_sign": {"agree": 3, "disagree": 0}, "on_each_pair's_order": {"agree": 3, "disagree": 0}, "mean_difference": -0.543, "mean_absolute_difference_as_percent_of_the_mean_size": 19.1, "mean_absolute_difference_in_changes_between_members_as_percent_of_their_mean_size": 23.6}, "ωB97M-V against r²SCAN+rVV10": {"on_each_member's_sign": {"agree": 3, "disagree": 0}, "on_each_pair's_order": {"agree": 2, "disagree": 1}, "mean_difference": -0.383, "mean_absolute_difference_as_percent_of_the_mean_size": 13.5, "mean_absolute_difference_in_changes_between_members_as_percent_of_their_mean_size": 37.6}, "RPBE against r²SCAN+rVV10": {"on_each_member's_sign": {"agree": 3, "disagree": 0}, "on_each_pair's_order": {"agree": 2, "disagree": 0, "too_close_to_tell": 1}, "mean_difference": -1.96, "mean_absolute_difference_as_percent_of_the_mean_size": 68.9, "mean_absolute_difference_in_changes_between_members_as_percent_of_their_mean_size": 58.6}}}, {"quantity": "the energy of the whole removal from this site, in eV", "methods_and_checks": ["A model of a step in thermal atomic layer etching. Materials and reagents are varied systematically, so this pair needn't be a known or workable etch. Each value is the energy of its equation's right side less the left, so a large positive one is a very unfavourable step. What isn't in square brackets is a gas. Each gas is the one written molecule, though some would condense or form dimers, as those of Al and Ga do strongly. Plane-wave PAW DFT, with no zero-point terms. Learned potentials proposed the structures, r²SCAN+rVV10 converged them, and any other method is a single point on those. RPBE has no dispersion term, so can put a state that dispersion binds, as it does a large adsorbed molecule, far too high. This sort missed our check against the temperatures at which chlorosilanes and TiCl₄ begin to etch fluoride powders, which tests only an order. Over 17 cases, the energy of an atom's whole removal from one flat face in r²SCAN+rVV10 put 28 of 38 like pairs (74%) in the measured order, where the mark was 75% and chance gives 50%. Those cases rest on seven slabs, and no other ligand or sort of surface was tested. With two or more ligands on the atom, one search alone can miss a far lower form. "], "members": [{"member": "CoF₂", "note": "[surface] + 2 CH₄ → [vacancy] + Co(CH₃)₂ + 2 HF. In r²SCAN+rVV10 the vacancy can heal by 0.5 eV. HSE06-D3(BJ), RPBE and rev-vdW-DF2 are less sure here.", "r²SCAN+rVV10": 7.44, "HSE06-D3(BJ)": 7.07, "rev-vdW-DF2": 6.14, "RPBE": 4.8}, {"member": "MgF₂", "note": "[surface] + 2 CH₄ → [vacancy] + Mg(CH₃)₂ + 2 HF. In r²SCAN+rVV10 the vacancy can heal by 1.0 eV.", "r²SCAN+rVV10": 10.48, "HSE06-D3(BJ)": 9.97, "rev-vdW-DF2": 9.55, "RPBE": 8.42, "ωB97M-V": 10.07}, {"member": "NiF₂", "note": "[surface] + 2 CH₄ → [vacancy] + Ni(CH₃)₂ + 2 HF. In r²SCAN+rVV10 another spin of Ni(CH₃)₂ lies within 0.3 eV, which the other methods didn't calculate and may prefer. The Ni ion's spin changes, on which methods differ much. In r²SCAN+rVV10 the vacancy can heal by 0.9 eV. HSE06-D3(BJ) is less sure here. Its own record lists a doubt.", "r²SCAN+rVV10": 8.0, "HSE06-D3(BJ)": 7.69, "rev-vdW-DF2": 5.76, "RPBE": 4.64, "ωB97M-V": 8.21}, {"member": "ZnF₂", "note": "[surface] + 2 CH₄ → [vacancy] + Zn(CH₃)₂ + 2 HF. In r²SCAN+rVV10 the vacancy can heal by 0.7 eV.", "r²SCAN+rVV10": 5.83, "HSE06-D3(BJ)": 5.21, "rev-vdW-DF2": 4.78, "RPBE": 3.52, "ωB97M-V": 5.55}], "agreement": {"margin": 0.03, "all methods but RPBE": {"on_each_member's_sign": {"agree": 4, "disagree": 0}, "on_each_pair's_order": {"agree": 5, "disagree": 1}}, "all methods": {"on_each_member's_sign": {"agree": 4, "disagree": 0}, "on_each_pair's_order": {"agree": 5, "disagree": 1}}, "HSE06-D3(BJ) against r²SCAN+rVV10": {"on_each_member's_sign": {"agree": 4, "disagree": 0}, "on_each_pair's_order": {"agree": 6, "disagree": 0}, "mean_difference": -0.452, "mean_absolute_difference_as_percent_of_the_mean_size": 5.7, "mean_absolute_difference_in_changes_between_members_as_percent_of_their_mean_size": 7.4}, "rev-vdW-DF2 against r²SCAN+rVV10": {"on_each_member's_sign": {"agree": 4, "disagree": 0}, "on_each_pair's_order": {"agree": 5, "disagree": 1}, "mean_difference": -1.38, "mean_absolute_difference_as_percent_of_the_mean_size": 17.4, "mean_absolute_difference_in_changes_between_members_as_percent_of_their_mean_size": 28.8}, "ωB97M-V against r²SCAN+rVV10": {"on_each_member's_sign": {"agree": 3, "disagree": 0}, "on_each_pair's_order": {"agree": 3, "disagree": 0}, "mean_difference": -0.16, "mean_absolute_difference_as_percent_of_the_mean_size": 3.7, "mean_absolute_difference_in_changes_between_members_as_percent_of_their_mean_size": 13.3}, "RPBE against r²SCAN+rVV10": {"on_each_member's_sign": {"agree": 4, "disagree": 0}, "on_each_pair's_order": {"agree": 5, "disagree": 1}, "mean_difference": -2.59, "mean_absolute_difference_as_percent_of_the_mean_size": 32.7, "mean_absolute_difference_in_changes_between_members_as_percent_of_their_mean_size": 29.2}}}, {"quantity": "the energy of the whole removal from the bulk crystal, in eV", "methods_and_checks": ["A model of a step in thermal atomic layer etching. Materials and reagents are varied systematically, so this pair needn't be a known or workable etch. Each value is the energy of its equation's right side less the left, so a large positive one is a very unfavourable step. What isn't in square brackets is a gas. Each gas is the one written molecule, though some would condense or form dimers, as those of Al and Ga do strongly. Plane-wave PAW DFT, with no zero-point terms. Learned potentials proposed the structures, r²SCAN+rVV10 converged them, and any other method is a single point on those. RPBE has no dispersion term, so can put a state that dispersion binds, as it does a large adsorbed molecule, far too high. This sort missed our check against the temperatures at which chlorosilanes and TiCl₄ begin to etch fluoride powders, which tests only an order. Over 17 cases, the energy of an atom's whole removal from one flat face in r²SCAN+rVV10 put 28 of 38 like pairs (74%) in the measured order, where the mark was 75% and chance gives 50%. Those cases rest on seven slabs, and no other ligand or sort of surface was tested. With two or more ligands on the atom, one search alone can miss a far lower form. "], "members": [{"member": "CoF₂", "note": "[Co's share of the crystal] + 2 CH₄ → Co(CH₃)₂ + 2 HF.", "r²SCAN+rVV10": 6.2, "HSE06-D3(BJ)": 5.93, "rev-vdW-DF2": 5.26, "RPBE": 4.35}, {"member": "MgF₂", "note": "[Mg's share of the crystal] + 2 CH₄ → Mg(CH₃)₂ + 2 HF.", "r²SCAN+rVV10": 8.64, "HSE06-D3(BJ)": 8.25, "rev-vdW-DF2": 7.94, "RPBE": 7.09, "ωB97M-V": 8.29}, {"member": "NiF₂", "note": "[Ni's share of the crystal] + 2 CH₄ → Ni(CH₃)₂ + 2 HF. In r²SCAN+rVV10 another spin of Ni(CH₃)₂ lies within 0.3 eV, which the other methods didn't calculate and may prefer. The Ni ion's spin changes, on which methods differ much. Its own record lists a doubt.", "r²SCAN+rVV10": 6.04, "HSE06-D3(BJ)": 5.87, "rev-vdW-DF2": 4.24, "RPBE": 3.54, "ωB97M-V": 6.21}, {"member": "ZnF₂", "note": "[Zn's share of the crystal] + 2 CH₄ → Zn(CH₃)₂ + 2 HF.", "r²SCAN+rVV10": 4.65, "HSE06-D3(BJ)": 4.2, "rev-vdW-DF2": 3.85, "RPBE": 2.97, "ωB97M-V": 4.42}], "agreement": {"margin": 0.03, "all methods but RPBE": {"on_each_member's_sign": {"agree": 4, "disagree": 0}, "on_each_pair's_order": {"agree": 6, "disagree": 0}}, "all methods": {"on_each_member's_sign": {"agree": 4, "disagree": 0}, "on_each_pair's_order": {"agree": 6, "disagree": 0}}, "HSE06-D3(BJ) against r²SCAN+rVV10": {"on_each_member's_sign": {"agree": 4, "disagree": 0}, "on_each_pair's_order": {"agree": 6, "disagree": 0}, "mean_difference": -0.32, "mean_absolute_difference_as_percent_of_the_mean_size": 5.0, "mean_absolute_difference_in_changes_between_members_as_percent_of_their_mean_size": 7.9}, "rev-vdW-DF2 against r²SCAN+rVV10": {"on_each_member's_sign": {"agree": 4, "disagree": 0}, "on_each_pair's_order": {"agree": 6, "disagree": 0}, "mean_difference": -1.06, "mean_absolute_difference_as_percent_of_the_mean_size": 16.6, "mean_absolute_difference_in_changes_between_members_as_percent_of_their_mean_size": 28.4}, "ωB97M-V against r²SCAN+rVV10": {"on_each_member's_sign": {"agree": 3, "disagree": 0}, "on_each_pair's_order": {"agree": 3, "disagree": 0}, "mean_difference": -0.137, "mean_absolute_difference_as_percent_of_the_mean_size": 3.9, "mean_absolute_difference_in_changes_between_members_as_percent_of_their_mean_size": 13.0}, "RPBE against r²SCAN+rVV10": {"on_each_member's_sign": {"agree": 4, "disagree": 0}, "on_each_pair's_order": {"agree": 6, "disagree": 0}, "mean_difference": -1.9, "mean_absolute_difference_as_percent_of_the_mean_size": 29.7, "mean_absolute_difference_in_changes_between_members_as_percent_of_their_mean_size": 24.9}}}, {"quantity": "the energy to take up the last ligand from another reagent, in eV", "methods_and_checks": ["A model of a step in thermal atomic layer etching. Materials and reagents are varied systematically, so this pair needn't be a known or workable etch. Each value is the energy of its equation's right side less the left, so a large positive one is a very unfavourable step. What isn't in square brackets is a gas. Each gas is the one written molecule, though some would condense or form dimers, as those of Al and Ga do strongly. Plane-wave PAW DFT, with no zero-point terms. Learned potentials proposed the structures, r²SCAN+rVV10 converged them, and any other method is a single point on those. RPBE has no dispersion term, so can put a state that dispersion binds, as it does a large adsorbed molecule, far too high. This sort missed our check against the temperatures at which chlorosilanes and TiCl₄ begin to etch fluoride powders, which tests only an order. Over 17 cases, the energy of an atom's whole removal from one flat face in r²SCAN+rVV10 put 28 of 38 like pairs (74%) in the measured order, where the mark was 75% and chance gives 50%. Those cases rest on seven slabs, and no other ligand or sort of surface was tested. With two or more ligands on the atom, one search alone can miss a far lower form. "], "members": [{"member": "CoF₂", "note": "No reliable value was found."}, {"member": "MgF₂", "note": "[Mg with 1 CH₃] + Al(CH₃)₃ → [Mg with 2 CH₃] + AlF(CH₃)₂. With 2 CH₃, a form with a ligand on a neighbouring atom may lie lower. By DFT, the surface with 1 CH₃ on its Mg atom and 1 F fewer is metastable by about 0.5 eV.", "r²SCAN+rVV10": 1.47, "HSE06-D3(BJ)": 1.48, "rev-vdW-DF2": 1.46, "RPBE": 1.7, "ωB97M-V": 1.42}, {"member": "NiF₂", "note": "[Ni with 1 CH₃] + Al(CH₃)₃ → [Ni with 2 CH₃] + AlF(CH₃)₂. The Ni ion's spin changes, on which methods differ much. HSE06-D3(BJ) is less sure here. Its own record lists a doubt.", "r²SCAN+rVV10": 0.09, "HSE06-D3(BJ)": 0.91, "rev-vdW-DF2": -1.09, "RPBE": -0.54, "ωB97M-V": 1.1}, {"member": "ZnF₂", "note": "[Zn with 1 CH₃] + Al(CH₃)₃ → [Zn with 2 CH₃] + AlF(CH₃)₂. With 2 CH₃, the Zn atom has moved 2.0 Å from its site, and is already partly removed. With 2 CH₃, a ligand is mainly bonded to a neighbouring Zn atom. By a learned potential, the surface with 2 CH₃ on its Zn atom and 2 F fewer is metastable by about 1.4 eV.", "r²SCAN+rVV10": -0.39, "HSE06-D3(BJ)": -0.39, "rev-vdW-DF2": -0.54, "RPBE": -0.4, "ωB97M-V": -0.35}], "agreement": {"margin": 0.03, "all methods but RPBE": {"on_each_member's_sign": {"agree": 2, "disagree": 1}, "on_each_pair's_order": {"agree": 2, "disagree": 1}}, "all methods": {"on_each_member's_sign": {"agree": 2, "disagree": 1}, "on_each_pair's_order": {"agree": 2, "disagree": 1}}, "HSE06-D3(BJ) against r²SCAN+rVV10": {"on_each_member's_sign": {"agree": 3, "disagree": 0}, "on_each_pair's_order": {"agree": 3, "disagree": 0}, "mean_difference": 0.277, "mean_absolute_difference_as_percent_of_the_mean_size": 42.6, "mean_absolute_difference_in_changes_between_members_as_percent_of_their_mean_size": 44.1}, "rev-vdW-DF2 against r²SCAN+rVV10": {"on_each_member's_sign": {"agree": 2, "disagree": 1}, "on_each_pair's_order": {"agree": 2, "disagree": 1}, "mean_difference": -0.447, "mean_absolute_difference_as_percent_of_the_mean_size": 68.7, "mean_absolute_difference_in_changes_between_members_as_percent_of_their_mean_size": 62.9}, "ωB97M-V against r²SCAN+rVV10": {"on_each_member's_sign": {"agree": 3, "disagree": 0}, "on_each_pair's_order": {"agree": 3, "disagree": 0}, "mean_difference": 0.333, "mean_absolute_difference_as_percent_of_the_mean_size": 56.4, "mean_absolute_difference_in_changes_between_members_as_percent_of_their_mean_size": 57.0}, "RPBE against r²SCAN+rVV10": {"on_each_member's_sign": {"agree": 2, "disagree": 1}, "on_each_pair's_order": {"agree": 2, "disagree": 1}, "mean_difference": -0.137, "mean_absolute_difference_as_percent_of_the_mean_size": 44.6, "mean_absolute_difference_in_changes_between_members_as_percent_of_their_mean_size": 46.2}}}, {"quantity": "the energy of the whole removal from this site by that reagent, in eV", "methods_and_checks": ["A model of a step in thermal atomic layer etching. Materials and reagents are varied systematically, so this pair needn't be a known or workable etch. Each value is the energy of its equation's right side less the left, so a large positive one is a very unfavourable step. What isn't in square brackets is a gas. Each gas is the one written molecule, though some would condense or form dimers, as those of Al and Ga do strongly. Plane-wave PAW DFT, with no zero-point terms. Learned potentials proposed the structures, r²SCAN+rVV10 converged them, and any other method is a single point on those. RPBE has no dispersion term, so can put a state that dispersion binds, as it does a large adsorbed molecule, far too high. This sort missed our check against the temperatures at which chlorosilanes and TiCl₄ begin to etch fluoride powders, which tests only an order. Over 17 cases, the energy of an atom's whole removal from one flat face in r²SCAN+rVV10 put 28 of 38 like pairs (74%) in the measured order, where the mark was 75% and chance gives 50%. Those cases rest on seven slabs, and no other ligand or sort of surface was tested. With two or more ligands on the atom, one search alone can miss a far lower form. "], "members": [{"member": "CoF₂", "note": "[surface] + 2 Al(CH₃)₃ → [vacancy] + Co(CH₃)₂ + 2 AlF(CH₃)₂. In r²SCAN+rVV10 the vacancy can heal by 0.5 eV. HSE06-D3(BJ), RPBE and rev-vdW-DF2 are less sure here.", "r²SCAN+rVV10": 3.1, "HSE06-D3(BJ)": 3.0, "rev-vdW-DF2": 1.93, "RPBE": 0.68}, {"member": "MgF₂", "note": "[surface] + 2 Al(CH₃)₃ → [vacancy] + Mg(CH₃)₂ + 2 AlF(CH₃)₂. In r²SCAN+rVV10 the vacancy can heal by 1.0 eV.", "r²SCAN+rVV10": 6.14, "HSE06-D3(BJ)": 5.89, "rev-vdW-DF2": 5.34, "RPBE": 4.3, "ωB97M-V": 5.84}, {"member": "NiF₂", "note": "[surface] + 2 Al(CH₃)₃ → [vacancy] + Ni(CH₃)₂ + 2 AlF(CH₃)₂. In r²SCAN+rVV10 another spin of Ni(CH₃)₂ lies within 0.3 eV, which the other methods didn't calculate and may prefer. The Ni ion's spin changes, on which methods differ much. In r²SCAN+rVV10 the vacancy can heal by 0.9 eV. HSE06-D3(BJ) is less sure here. Its own record lists a doubt.", "r²SCAN+rVV10": 3.66, "HSE06-D3(BJ)": 3.61, "rev-vdW-DF2": 1.55, "RPBE": 0.52, "ωB97M-V": 3.98}, {"member": "ZnF₂", "note": "[surface] + 2 Al(CH₃)₃ → [vacancy] + Zn(CH₃)₂ + 2 AlF(CH₃)₂. In r²SCAN+rVV10 the vacancy can heal by 0.7 eV.", "r²SCAN+rVV10": 1.49, "HSE06-D3(BJ)": 1.13, "rev-vdW-DF2": 0.57, "RPBE": -0.6, "ωB97M-V": 1.32}], "agreement": {"margin": 0.03, "all methods but RPBE": {"on_each_member's_sign": {"agree": 4, "disagree": 0}, "on_each_pair's_order": {"agree": 5, "disagree": 1}}, "all methods": {"on_each_member's_sign": {"agree": 3, "disagree": 1}, "on_each_pair's_order": {"agree": 5, "disagree": 1}}, "HSE06-D3(BJ) against r²SCAN+rVV10": {"on_each_member's_sign": {"agree": 4, "disagree": 0}, "on_each_pair's_order": {"agree": 6, "disagree": 0}, "mean_difference": -0.19, "mean_absolute_difference_as_percent_of_the_mean_size": 5.3, "mean_absolute_difference_in_changes_between_members_as_percent_of_their_mean_size": 7.4}, "rev-vdW-DF2 against r²SCAN+rVV10": {"on_each_member's_sign": {"agree": 4, "disagree": 0}, "on_each_pair's_order": {"agree": 5, "disagree": 1}, "mean_difference": -1.25, "mean_absolute_difference_as_percent_of_the_mean_size": 34.7, "mean_absolute_difference_in_changes_between_members_as_percent_of_their_mean_size": 28.8}, "ωB97M-V against r²SCAN+rVV10": {"on_each_member's_sign": {"agree": 3, "disagree": 0}, "on_each_pair's_order": {"agree": 3, "disagree": 0}, "mean_difference": -0.05, "mean_absolute_difference_as_percent_of_the_mean_size": 7.0, "mean_absolute_difference_in_changes_between_members_as_percent_of_their_mean_size": 13.3}, "RPBE against r²SCAN+rVV10": {"on_each_member's_sign": {"agree": 3, "disagree": 1}, "on_each_pair's_order": {"agree": 5, "disagree": 1}, "mean_difference": -2.37, "mean_absolute_difference_as_percent_of_the_mean_size": 65.9, "mean_absolute_difference_in_changes_between_members_as_percent_of_their_mean_size": 29.2}}}]}